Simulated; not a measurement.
{"formula": "NaMnSeS", "space_group": "Pmmn", "property": "altermagnetism and spin splitting", "method": {"name": "r²SCAN", "program": "dft", "known_error": "Its classing of a given order agreed with a second analysis for all 137 antiferromagnets in our tests, so it is as sure as the calculated order and structure."}, "notes": ["These values belong to the calculated collinear order, which may well not be the real one, and another order would have others.", "The remaining notes are on the crystal's structure and ground state.", "r²SCAN can choose the wrong magnetic order, or give one to a crystal that really has none."], "caution": "The crystal's structure or ground state is in some doubt; see the notes after the results.", "structure": {"origin_choice": 2, "cell": {"a": 3.539, "b": 5.753, "c": 7.96}, "sites": [["Na", "2a", 0.25, 0.25, 0.1374], ["Mn", "2a", 0.25, 0.25, 0.6113], ["Se", "2b", 0.25, 0.75, 0.1706], ["S", "2b", 0.25, 0.75, 0.5848]], "relaxed_in": "r²SCAN", "starting_structure": "a calculated one, made by putting other elements into a structure from the Materials Project or the Crystallography Open Database and relaxing it with the learned potential PET-OMat"}, "values": {"is_altermagnet": false, "largest_spin_moment_within_a_sphere_μB": 3.67}, "ground_state": {"method": "r²SCAN", "program": "dft", "energy_above_hull_meV_per_atom": 1, "magnetic_order": "antiferromagnetic"}, "notes_on_the_results": {"notes": ["In the calculated order, spins are opposed in all of the Mn–Mn pairs at 3.54 Å and in half at 3.81 Å. The real crystal's pattern can be another.", "It isn't an altermagnet, since a translation takes one spin's atoms to the other's, which makes the two spins' bands the same at every k-point. None of the orders that were searched is one.", "The remaining notes are on the crystal's structure and ground state.", "In its magnetic order, a distortion strains the crystal by up to 0.3%, which is averaged out in the structure that is given.", "Without a U, the gap in r²SCAN of a compound with moments on an open d shell can be several times too narrow."]}}